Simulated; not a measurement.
{"formula": "RbCrO3Cl", "space_group": "P2_1/c", "property": "surface energy and band edges", "of": {"face": "(1 0 0)", "termination": "O, with Rb at 0.89 Å beneath it as cut"}, "method": {"name": "r²SCAN on a slab, with HSE06 for the band edges that are marked so", "program": "dft", "known_error": "In our tests on ten faces, ionisation energies were on average 0.4 eV off in HSE06 and 0.8 in r²SCAN, and up to 1.1 and 1.7 too low (MgO), and seven faces' affinities 0.3 and 0.4 eV off on average, and up to 0.9 and 1.2; the surface energy is untested."}, "notes": ["The band edges are the crystal's own, and leave out the face's states in the gap.", "The cut breaks 19.7 Rb–O (2.94 to 3.35 Å) bonds per nm², for the two new faces together.", "The slab is bare and stoichiometric. A learned potential (PET-OMat) chose its cut and starting positions, from which r²SCAN relaxed it, with its middle held. A reconstruction may have been missed.", "The remaining notes are on the crystal's structure and ground state.", "In a chromate or an alkali metal's vanadate, the gap in r²SCAN can be too wide, as four were by 15 to 23% in our tests."], "structure": {"cell": {"a": 8.038, "b": 7.583, "c": 8.023, "beta": 90.9}, "sites": [["Rb", "4e", 0.1833, 0.1446, 0.1353], ["Cr", "4e", 0.2223, 0.6275, 0.1299], ["Cl", "4e", 0.4521, 0.7213, 0.6411], ["O", "4e", 0.0718, 0.7341, 0.6178], ["O", "4e", 0.2072, 0.5113, 0.2953], ["O", "4e", 0.2233, 0.5011, 0.9707]], "relaxed_in": "r²SCAN", "starting_structure": "a measured one from the Crystallography Open Database", "slab": {"atoms": 72, "thickness_A": 24.1, "surface_cell": {"a": 7.58, "b": 8.02, "gamma": 90.0}}}, "values": {"surface_energy_J_per_m2": 0.17, "ionisation_energy_eV": 7.71, "electron_affinity_eV": 4.59, "ionisation_energy_hse06_eV": 8.53, "electron_affinity_hse06_eV": 4.14, "gap_at_face_eV": 2.83, "filled_surface_states_above_valence_top_eV": 0.29, "tensile_surface_stress_averaged_over_directions_N_per_m": 0.0, "outer_atoms_move_out_from_slab_middle_A": {"O": 0.04}}, "ground_state": {"method": "r²SCAN", "program": "dft", "energy_above_hull_meV_per_atom": 5, "magnetic_order": "none"}, "notes_on_the_results": {"notes": ["Another cut of this face gives 0.069 J/m²."]}, "run_times": {"this_property": ["The learned potential PET-OMat, first guess at the structure, which DFT may not use (24 atoms): 14 s on 4 vCPUs (AMD EPYC).", "The learned potential PET-OMat, screening and relaxations of candidate slabs, 4 runs: from 7 s (at most 200 atoms) to 18 min (at most 128 atoms, 16 faces) on 16 vCPUs (AMD EPYC), summing to 25 min.", "r²SCAN relaxation in a fixed cell, 12 runs (6 k-points, cell with vacuum): from 25 s (48 atoms, 5 steps) to 63 s (72 atoms, 8 steps) on 16 vCPUs, summing to 8.1 min.", "r²SCAN single point, 15 runs (cell with vacuum): from 12 s to 76 s (both of those: 48 atoms, 9 k-points) on 16 vCPUs, summing to 6.9 min.", "r²SCAN single point, 6 runs: from 13 s (24 atoms, 3×3×3 k-mesh) to 50 s (48 atoms, 4 k-points, cell with vacuum) on 4 vCPUs, summing to 3.1 min.", "r²SCAN single point with band energies, 6 runs (72 atoms, cell with vacuum): from 45 s to 84 s (both of those: 9 k-points, bands at 16 k-points) on 16 vCPUs, summing to 6.5 min.", "r²SCAN single point with band energies, 2 runs (24 atoms, bands at 1 k-point): 12 s (12 k-points) and 17 s (3×3×3 k-mesh) on 4 vCPUs.", "HSE06 single point with band energies (24 atoms, 12 k-points, bands at 1 k-point): 22 s on 16 vCPUs (AMD EPYC).", "HSE06 single point, 6 runs (48 atoms, 4 k-points, cell with vacuum): 54 s to 1.9 min each on 16 vCPUs, summing to 7.9 min.", "Together these used 15 vCPU-hours.", "These runs were for 6 cuts of its faces together."]}}